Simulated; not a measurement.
{"formula": "Tl3ErSc2Te6", "space_group": "C2/m", "property": "effective masses", "method": {"name": "r²SCAN+rVV10 without spin–orbit coupling or phonons, as the bare bands' conductivity masses, averaged over each edge's carriers at 300 K", "program": "Our DFT code and BoltzTraP2 26.3.1", "known_error": "We have no test with 4f electrons in the core, and in our tests on two lead chalcogenides, of whose gaps spin–orbit coupling takes much, masses without it were about four times the measured ones or more."}, "notes": ["A carrier's mass is the harmonic mean over directions.", "The distance to the next band is the least at one k-point, among the states within 0.1 eV of the edge.", "Spin–orbit coupling on its heavy atoms can change the masses markedly.", "Real 4f levels, which are left out, can lie within the gap, and then take the place of a band edge.", "Coordinates of k are in the reciprocal axes of the conventional cell.", "The remaining notes are on the crystal's structure and ground state.", "Er is calculated as trivalent, with its 4f electrons held in the core, so their moment and levels are left out. Its PAW file is pslibrary's, regenerated with an added f projector that was set by agreement with VASP.", "Without spin–orbit coupling, a narrow gap in r²SCAN+rVV10 of a compound of Sb, Te, Hg or Tl can be too wide as well as too narrow."], "caution": "Some of these results are doubtful; see the notes after them.", "structure": {"cell": {"a": 7.407, "b": 12.82, "c": 8.429, "beta": 107.01}, "sites": [["Tl", "2a", 0, 0, 0], ["Tl", "4g", 0, 0.3374, 0], ["Er", "2d", 0, 0.5, 0.5], ["Sc", "4h", 0, 0.1672, 0.5], ["Te", "4i", 0.2255, 0, 0.7051], ["Te", "8j", 0.2407, 0.3287, 0.7085]], "relaxed_in": "r²SCAN+rVV10", "starting_structure": "a calculated one from the Alexandria database"}, "values": {"electron_mass_mₑ": 0.83, "electron_masses_by_direction_mₑ": {"along a": 0.53, "along b": 0.59, "normal to the ab plane": 21}, "electron_density_of_states_mass_mₑ": 4.0, "effective_density_of_conduction_states_at_300_K_per_cm3": 2e+20, "conduction_bottom_at": "zone-boundary point k = (0, 1, 0.5)", "distance_to_the_next_conduction_band_eV": 0.04, "hole_mass_mₑ": 0.2, "hole_masses_by_direction_mₑ": {"normal to the ab plane": 0.13, "along a": 0.28, "along b": 0.28}, "hole_density_of_states_mass_mₑ": 0.21, "effective_density_of_valence_states_at_300_K_per_cm3": 2.4e+18, "valence_top_at": "zone-boundary point k = (0, 0, 0.5)", "distance_to_the_next_valence_band_eV": 0.92}, "ground_state": {"method": "r²SCAN+rVV10", "program": "our DFT code", "energy_above_hull_meV_per_atom": 3, "magnetic_order_without_4f_moments": "none"}, "notes_on_the_results": {"notes": ["HSE06 puts the conduction bottom near k = (0.49, 0.5, −0.2), so the electrons' masses may differ from these.", "Spin–orbit coupling, which is left out, may take much of so narrow a gap or invert it, which would make these masses false.", "The remaining notes are on the crystal's structure and ground state.", "A further run in VASP shows that spin–orbit coupling may open, close or invert a gap in the ground state."]}, "run_times": {"this_property": ["Our DFT code, r²SCAN+rVV10 single point with band energies, 6 runs (12 atoms, 63 k-points): from 7 s (bands at 55 k-points) to 46 s (bands at 284 k-points) on 16 vCPUs, summing to 2.2 min.", "BoltzTraP2, band interpolation and Boltzmann transport (12 atoms, 4 bands, 667 irreducible k-points): 23 s on 4 vCPUs (AMD EPYC).", "Together these used 38 vCPU-minutes."]}}